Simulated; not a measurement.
{"formula": "Zr2VS4", "space_group": "C2/m", "property": "Bader charges", "method": {"name": "r²SCAN, with Bader's analysis of the density", "program": "our DFT code", "known_error": "In our tests on over 100 crystals, our DFT code's and VASP's mean charges of an element differed by 0.01 e in the median, and by about 0.3 e at most, in perchlorates, where our DFT code's match a calculation with all the electrons."}, "notes": ["Sites are numbered by element in the order of the structure's list, and are given only where an element's atoms differ by 0.05 e or more.", "A Bader charge is not an oxidation state: in a salt it's usually smaller, and in an alloy it also counts how the atoms share the space.", "Our own script averages the atoms' charges, and gives any maximum of the density on a bond between two like atoms of a non-metal or metalloid to those atoms.", "Electrons between the atoms, as in an electride, count as an atom's unless the density has a maximum there.", "The remaining notes are on the crystal's structure and ground state.", "Without a U, r²SCAN can turn an insulating sulfide or selenide with moments into a metal, as r²SCAN did GaV₄S₈ in our tests, though most such metals had no gap in HSE06 either.", "r²SCAN can give a metal moments that are too large, or that the real one lacks, and can choose the wrong order."], "structure": {"cell": {"a": 13.625, "b": 3.533, "c": 6.251, "beta": 117.4}, "sites": [["Zr", "4i", 0.2578, 0, 0.2466], ["V", "2a", 0, 0, 0], ["S", "4i", 0.1166, 0, 0.7948], ["S", "4i", 0.3781, 0, 0.7179]], "relaxed_in": "r²SCAN", "starting_structure": "a calculated one from the Alexandria database"}, "values": {"mean_charges_e": {"Zr": 1.89, "V": 1.33, "S": -1.28}, "charges_of_unlike_sites_e": {"S1": -1.24, "S2": -1.32}, "mean_basin_volumes_Å3": {"Zr": 13.2, "V": 10.6, "S": 24.2}}, "ground_state": {"method": "r²SCAN", "program": "our DFT code", "energy_above_hull_meV_per_atom": 27, "magnetic_order": "antiferromagnetic"}, "run_times": {"this_property": ["Our DFT code, r²SCAN single point with Bader charges (28 atoms, 192 k-points, spin-polarised): 2.9 min on 16 vCPUs (Intel Xeon)."]}}